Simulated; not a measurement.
{"formula": "Mg5Cu2Ga5", "space_group": "C2/m", "property": "relaxed structure and formation energy", "method": {"name": "r²SCAN", "program": "dft", "known_error": "On alloys and other crystals with few anions or none in our tests, it missed measured formation enthalpies by 0.05 eV per atom and volumes by 1.5% on average. Its competing phases and elements may have used any of our builds. Put on one zero, their energies agreed within 0.13 meV per atom in nine of ten, but about one magnetic run in fifty ended in another state."}, "notes": ["A learned potential took the relaxation's first steps, and DFT finished it. No distortion of lower symmetry was looked for, except any that an order of spins or orbitals brings, so the crystal may be unstable against one.", "The hull is built from a list of measured and predicted phases of these elements, in the same method. Most of those were relaxed by a learned potential and then loosely by DFT, which in a few left the potential's cell as it was.", "In our tests the cohesive energies of 22 transition metals missed by 0.4 eV per atom on average, and a compound carries its elements' errors in proportion.", "The states at the Fermi level are averaged over about 0.1 eV.", "A label such as Mg1 counts that element's sites, in the structure's order.", "The formation energy is relative to hcp Mg, fcc Cu and α-Ga.", "Our list of phases has no other structure of this formula, so none was compared."], "structure": {"cell": {"a": 14.01, "b": 4.235, "c": 9.393, "beta": 130.74}, "sites": [["Mg", "2a", 0, 0, 0], ["Mg", "4i", 0.1115, 0, 0.4134], ["Mg", "4i", 0.1791, 0, 0.8257], ["Cu", "4i", 0.3494, 0, 0.7696], ["Ga", "2d", 0, 0.5, 0.5], ["Ga", "4i", 0.2629, 0, 0.3168], ["Ga", "4i", 0.4409, 0, 0.1426]], "relaxed_in": "r²SCAN", "before_relaxation": {"source": "a calculated one from the Alexandria database", "space_group": "C2/m", "cell": {"a": 14.284, "b": 4.266, "c": 9.458, "beta": 130.67}, "sites": [["Mg", "2a", 0, 0, 0], ["Mg", "4i", 0.1104, 0, 0.4121], ["Mg", "4i", 0.1794, 0, 0.8264], ["Cu", "4i", 0.3503, 0, 0.7671], ["Ga", "2d", 0, 0.5, 0.5], ["Ga", "4i", 0.2623, 0, 0.3162], ["Ga", "4i", 0.4398, 0, 0.141]]}}, "values": {"formation_energy_eV_per_atom": -0.136, "energy_above_hull_meV_per_atom": 62, "cohesive_energy_eV_per_atom": 2.68, "band_gap_eV": 0.0, "states_at_fermi_level_per_eV_per_atom": 0.3, "unenhanced_sommerfeld_coefficient_mJ_per_K2_per_mol_of_atoms": 0.7, "density_g_per_cm3": 4.7, "volume_Å3_per_atom": 17.59, "magnetic_order": "none", "dimensions_of_bonding": 3, "is_polar": false, "nearest_neighbours_Å": {"Cu–Ga": 2.44, "Ga–Ga": 2.56, "Mg–Cu": 2.76}, "neighbours": {"Mg1": "4 Cu at 2.77 Å, 6 Ga (2 at 2.85 and 4 at 2.90 Å) and 2 Mg at 3.10 Å", "Mg2": "3 Cu (1 at 2.78 and 2 at 2.99 Å), 7 Ga at 2.80 to 3.04 Å and 3 Mg (1 at 3.10, 1 at 3.11 and 1 at 3.33 Å)", "Mg3": "1 Cu at 2.76 Å, 7 Ga (3 at 2.84, 2 at 2.89 and 2 at 3.18 Å) and 4 Mg (1 at 3.11, 2 at 3.27 and 1 at 3.33 Å)", "Cu": "4 Ga (2 at 2.44, 1 at 2.48 and 1 at 2.84 Å) and 6 Mg at 2.76 to 2.99 Å", "Ga1": "4 Ga (2 at 2.56 and 2 at 2.89 Å, the nearest two 180° apart) and 8 Mg (4 at 3.04 and 4 at 3.18 Å) [cuboctahedron]", "Ga2": "2 Cu at 2.44 Å, 1 Ga at 2.56 Å and 6 Mg at 2.80 to 2.89 Å", "Ga3": "2 Cu at 2.48 and 2.84 Å, 7 Mg (3 at 2.84, 2 at 2.90 and 2 at 2.95 Å) and 1 Ga at 2.89 Å"}, "shortest_distances_of_other_pairs_Å": {"Cu–Cu": 3.56}, "lowest_mixture_of_other_formulas": [{"formula": "MgGa", "space_group": "Cmcm", "share_of_atoms": 0.5, "formation_energy_eV_per_atom": -0.173, "structure_is_by_analogy": true}, {"formula": "MgCuGa", "space_group": "Cmcm", "share_of_atoms": 0.5, "formation_energy_eV_per_atom": -0.224, "structure_is_from": "our own calculations"}], "energy_above_that_mixture_meV_per_atom": 62}, "notes_on_the_results": {"notes": ["No moments survive from a start with parallel spins."]}, "run_times": {"relaxation_and_ground_state": ["The learned potential PET-MAD, first guess at the structure, which DFT may not use (12 atoms): 22 s on 4 vCPUs (AMD EPYC).", "r²SCAN single point, 2 runs (12 atoms): 15 s (160 k-points, light settings) and 18 s (48 k-points, spin-polarised) on 4 vCPUs (AMD EPYC).", "r²SCAN single point, 2 runs (12 atoms): 11 s (160 k-points, spin-polarised, light settings) and 13 s (432 k-points) on 16 vCPUs (AMD EPYC).", "r²SCAN relaxation, 2 runs (12 atoms): 14 s (192 k-points, 7 steps) and 20 s (432 k-points, 5 steps) on 16 vCPUs (AMD EPYC).", "r²SCAN single point with band energies (12 atoms, 225 k-points, bands at 309 k-points): 15 s on 16 vCPUs (AMD EPYC).", "Together these used 23 vCPU-minutes."]}}